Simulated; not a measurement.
{"formula": "LiCoPO4", "space_group": "C2/c", "property": "infrared spectrum", "method": {"name": "r²SCAN+U (U = 2.3 eV on Co), from the harmonic vibrations at Γ and the Born charges, with those charges from Berry phases, and with the electronic permittivity in HSE06", "program": "dft", "known_error": "In our tests of r²SCAN on 200 measured infrared and Raman lines of 41 crystals, half of the frequencies were within 1.6% and nine in ten within 7%, soft ones worst, but no intensity was compared with a measurement; none of those tests was on a magnet."}, "notes": ["In our tests HSE06's electronic permittivity was 5% below the measured one in MnO, and 7 to 25% below PBEsol+U's in four oxides.", "By symmetry, the optical modes are 8Ag + 10Bg, seen in Raman spectra alone; and 10Au + 11Bu, seen in infrared spectra alone.", "Only a few kinds of bond are examined in naming a mode's motion, so it may also stretch others.", "The lines are at their harmonic, transverse frequencies. Stability away from Γ wasn't calculated. Intensities are areas, averaged over directions and for a mole of the formula as it's written. A relative one has the largest as 100, and is null where symmetry forbids the line. Brackets give the direction of the field that is absorbed. Only the main shares of the kinetic energy are given.", "The remaining notes are on the crystal's structure and ground state.", "In our tests on oxides, the gap in r²SCAN with a U missed measured ones by 0.5 eV on average, and was about as often too wide as too narrow.", "r²SCAN+U can choose the wrong magnetic order, or give one to a crystal that really has none.", "With a U, an order of the d orbitals can distort a crystal far more than it really does."], "values": {"infrared_active_lines": 21, "strongest_line_cm-1": 929, "its_intensity_km_per_mol": 1112, "total_intensity_km_per_mol": 4675, "highest_polar_longitudinal_frequency_cm-1": 1166, "lines": [{"frequency_cm-1": 144, "symmetry": "Bg", "relative_intensity": null, "raman_active": true, "kinetic_energy": "O 58%, P 30%", "motion": "shifts PO₄ groups"}, {"frequency_cm-1": 147, "symmetry": "Au (∥ b)", "relative_intensity": 0, "raman_active": false, "kinetic_energy": "Co 98%"}, {"frequency_cm-1": 165, "symmetry": "Bu (⊥ b)", "relative_intensity": 25, "raman_active": false, "kinetic_energy": "O 58%, Co 28%"}, {"frequency_cm-1": 176, "symmetry": "Bg", "relative_intensity": null, "raman_active": true, "kinetic_energy": "O 77%, Li 16%", "motion": "turns PO₄ groups"}, {"frequency_cm-1": 182, "symmetry": "Bu (⊥ b)", "relative_intensity": 0, "raman_active": false, "kinetic_energy": "Co 77%, O 22%"}, {"frequency_cm-1": 220, "symmetry": "Bu (⊥ b)", "relative_intensity": 4, "raman_active": false, "kinetic_energy": "Co 63%, O 19%"}, {"frequency_cm-1": 221, "symmetry": "Au (∥ b)", "relative_intensity": 0, "raman_active": false, "kinetic_energy": "O 98%", "motion": "turns PO₄ groups"}, {"frequency_cm-1": 228, "symmetry": "Bg", "relative_intensity": null, "raman_active": true, "kinetic_energy": "Li 77%, O 19%"}, {"frequency_cm-1": 237, "symmetry": "Bu (⊥ b)", "relative_intensity": 15, "raman_active": false, "kinetic_energy": "Li 63%, O 36%"}, {"frequency_cm-1": 241, "symmetry": "Ag", "relative_intensity": null, "raman_active": true, "kinetic_energy": "O 64%, P 32%", "motion": "shifts PO₄ groups"}, {"frequency_cm-1": 247, "symmetry": "Bg", "relative_intensity": null, "raman_active": true, "kinetic_energy": "O 71%, P 22%", "motion": "shifts PO₄ groups"}, {"frequency_cm-1": 251, "symmetry": "Au (∥ b)", "relative_intensity": 4, "raman_active": false, "kinetic_energy": "Co 94%"}, {"frequency_cm-1": 252, "symmetry": "Bu (⊥ b)", "relative_intensity": 5, "raman_active": false, "kinetic_energy": "O 42%, Co 35%, Li 22%", "motion": "stretches Co–O"}, {"frequency_cm-1": 283, "symmetry": "Ag", "relative_intensity": null, "raman_active": true, "kinetic_energy": "O 100%", "motion": "turns PO₄ groups"}, {"frequency_cm-1": 302, "symmetry": "Au (∥ b)", "relative_intensity": 19, "raman_active": false, "kinetic_energy": "Co 63%, O 28%", "motion": "stretches Co–O"}, {"frequency_cm-1": 357, "symmetry": "Bu (⊥ b)", "relative_intensity": 11, "raman_active": false, "kinetic_energy": "O 78%, Co 19%", "motion": "turns PO₄ groups"}, {"frequency_cm-1": 362, "symmetry": "Bg", "relative_intensity": null, "raman_active": true, "kinetic_energy": "O 83%", "motion": "turns PO₄ groups"}, {"frequency_cm-1": 365, "symmetry": "Ag", "relative_intensity": null, "raman_active": true, "kinetic_energy": "Li 87%"}, {"frequency_cm-1": 379, "symmetry": "Au (∥ b)", "relative_intensity": 16, "raman_active": false, "kinetic_energy": "Li 86%"}, {"frequency_cm-1": 438, "symmetry": "Au (∥ b)", "relative_intensity": 0, "raman_active": false, "kinetic_energy": "O 100%", "motion": "bends PO₄ groups"}, {"frequency_cm-1": 442, "symmetry": "Ag", "relative_intensity": null, "raman_active": true, "kinetic_energy": "O 100%", "motion": "bends PO₄ groups"}, {"frequency_cm-1": 448, "symmetry": "Ag", "relative_intensity": null, "raman_active": true, "kinetic_energy": "O 99%", "motion": "bends PO₄ groups"}, {"frequency_cm-1": 467, "symmetry": "Bu (⊥ b)", "relative_intensity": 22, "raman_active": false, "kinetic_energy": "Li 87%"}, {"frequency_cm-1": 474, "symmetry": "Bg", "relative_intensity": null, "raman_active": true, "kinetic_energy": "Li 71%, O 29%"}, {"frequency_cm-1": 505, "symmetry": "Au (∥ b)", "relative_intensity": 8, "raman_active": false, "kinetic_energy": "O 87%", "motion": "bends PO₄ groups"}, {"frequency_cm-1": 529, "symmetry": "Bu (⊥ b)", "relative_intensity": 5, "raman_active": false, "kinetic_energy": "O 67%, P 31%", "motion": "bends PO₄ groups"}, {"frequency_cm-1": 555, "symmetry": "Bg", "relative_intensity": null, "raman_active": true, "kinetic_energy": "O 76%, P 24%", "motion": "bends PO₄ groups"}, {"frequency_cm-1": 586, "symmetry": "Au (∥ b)", "relative_intensity": 16, "raman_active": false, "kinetic_energy": "O 72%, P 28%", "motion": "bends PO₄ groups"}, {"frequency_cm-1": 598, "symmetry": "Bu (⊥ b)", "relative_intensity": 14, "raman_active": false, "kinetic_energy": "O 72%, P 25%", "motion": "bends PO₄ groups"}, {"frequency_cm-1": 608, "symmetry": "Ag", "relative_intensity": null, "raman_active": true, "kinetic_energy": "O 68%, P 23%", "motion": "bends PO₄ groups"}, {"frequency_cm-1": 632, "symmetry": "Bg", "relative_intensity": null, "raman_active": true, "kinetic_energy": "O 75%", "motion": "bends PO₄ groups"}, {"frequency_cm-1": 903, "symmetry": "Bg", "relative_intensity": null, "raman_active": true, "kinetic_energy": "O 58%, P 42%", "motion": "stretches P–O antisymmetrically"}, {"frequency_cm-1": 924, "symmetry": "Au (∥ b)", "relative_intensity": 16, "raman_active": false, "kinetic_energy": "O 90%", "motion": "stretches P–O"}, {"frequency_cm-1": 929, "symmetry": "Bu (⊥ b)", "relative_intensity": 100, "raman_active": false, "kinetic_energy": "O 56%, P 44%", "motion": "stretches P–O antisymmetrically"}, {"frequency_cm-1": 934, "symmetry": "Ag", "relative_intensity": null, "raman_active": true, "kinetic_energy": "O 89%", "motion": "stretches P–O"}, {"frequency_cm-1": 1022, "symmetry": "Ag", "relative_intensity": null, "raman_active": true, "kinetic_energy": "O 67%, P 33%", "motion": "stretches P–O antisymmetrically"}, {"frequency_cm-1": 1048, "symmetry": "Au (∥ b)", "relative_intensity": 72, "raman_active": false, "kinetic_energy": "O 68%, P 32%", "motion": "stretches P–O antisymmetrically"}, {"frequency_cm-1": 1067, "symmetry": "Bu (⊥ b)", "relative_intensity": 69, "raman_active": false, "kinetic_energy": "O 60%, P 40%", "motion": "stretches P–O antisymmetrically"}, {"frequency_cm-1": 1111, "symmetry": "Bg", "relative_intensity": null, "raman_active": true, "kinetic_energy": "O 55%, P 44%", "motion": "stretches P–O antisymmetrically"}]}, "structure": {"cell": {"a": 5.447, "b": 8.168, "c": 6.18, "beta": 90.32}, "sites": [["Li", "4e", 0, 0.3293, 0.25], ["Co", "4a", 0, 0, 0], ["P", "4e", 0, 0.6483, 0.25], ["O", "8f", 0, 0.2469, 0.5459], ["O", "8f", 0.228, 0.4681, 0.7507]], "relaxed_in": "r²SCAN+U (U = 2.3 eV on Co)", "starting_structure": "a calculated one from the Materials Cloud three-dimensional crystals database, as copied in the data set Massive Atomic Diversity"}, "ground_state": {"method": "r²SCAN+U", "program": "dft", "energy_above_hull_meV_per_atom": 0, "magnetic_order": "antiferromagnetic"}, "notes_on_the_results": {"notes": ["The Born charges, as means over directions and each element's atoms, are 1.12 for Li, 2.35 for Co, 3.62 for P and −1.77 for O. A line's dipole needn't follow from the mean Born charges, since their principal values run from −2.83 to −1.19 for O.", "The remaining notes are on the crystal's structure and ground state.", "The crystal's structure is within 0.1 Å of space group Cmcm.", "The crystal's relaxation began in space group Cmcm with 14 atoms in the primitive cell, and didn't keep that symmetry."]}, "run_times": {"this_property": ["r²SCAN+U finite-difference Γ-point phonons with their ground state (28 atoms, 36 k-points, spin-polarised): 8.8 min on 16 vCPUs (AMD EPYC).", "r²SCAN+U single point with Berry-phase polarisation, 22 runs (28 atoms, 60 k-points, spin-polarised): 14 to 72 s each on 16 vCPUs (AMD EPYC), summing to 16 min.", "HSE06 single point (28 atoms, 12 k-points, spin-polarised): 5.1 min on 16 vCPUs (AMD EPYC).", "HSE06 DFPT permittivity and Born charges with their ground state (28 atoms, 12 k-points, further k-points of its own for the field's response, spin-polarised): 6.4 min on 16 vCPUs (AMD EPYC).", "Together these used 9.6 vCPU-hours."]}}